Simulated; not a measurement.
{"formula": "CaAg2Au4Al", "space_group": "R-3m", "property": "Mössbauer parameters", "of": {"nucleus": "197Au"}, "method": {"name": "r²SCAN", "program": "dft", "known_error": "Those of linear gold(I) were 11 to 38% too small, and those of square-planar gold(III) up to 1.9 mm/s off, most of all where the measured one is near zero."}, "notes": ["Spin–orbit coupling is left out, which can move the gradients at and beside Au. In our tests it moved some heavy elements' by next to nothing, and Bi's in Bi₂Se₃ by over half.", "The line was fitted to shifts from −1.47 to +2.45 mm/s, so one outside that range may be further off."], "values": {"sites": {"Au1": {"isomer_shift_mm_per_s": null, "quadrupole_splitting_mm_per_s": 0.57, "Vzz_1e21_V_per_m2": 5.35, "asymmetry": 0, "Vzz_axis": "along c (along its bonds to Ag and Ca)"}, "Au2": {"isomer_shift_mm_per_s": null, "quadrupole_splitting_mm_per_s": -0.01, "Vzz_1e21_V_per_m2": -0.096, "asymmetry": 0, "Vzz_axis": "along c (towards a neighbouring Al)"}}}, "structure": {"cell": {"a": 4.722, "c": 22.878}, "sites": [["Ca", "3a", 0, 0, 0], ["Ag", "6c", 0, 0, 0.2582], ["Au", "6c", 0, 0, 0.1354], ["Au", "6c", 0, 0, 0.389], ["Al", "3b", 0, 0, 0.5]], "relaxed_in": "r²SCAN", "starting_structure": "a calculated one from the Alexandria database"}, "ground_state": {"method": "r²SCAN", "program": "dft", "energy_above_hull_meV_per_atom": 100, "magnetic_order": "none"}, "notes_on_the_results": {"notes": ["The parameters are for atoms at rest. Velocities are for the γ ray of 77.3 keV. The splitting has the sign of eQVzz, for the ground level's tabulated quadrupole moment Q of +547 mb (Stone, IAEA, INDC(NDS)-0833, 2021). A site's number counts its element's sites in the structure's order.", "At Au1 the isomer shift comes out as +1.86 mm/s.", "At Au2 the isomer shift comes out as +4.46 mm/s.", "By Löwdin's projections in the DFT code, Au1's d orbitals hold 9.71 electrons, and dxy + dx²−y² − (dxz + dyz)/2 − dz² is −0.03, with z along the axis of Vzz; Au2's d orbitals hold 9.71 electrons, and dxy + dx²−y² − (dxz + dyz)/2 − dz² is +0.06, with z along the axis of Vzz. These counts move charge from anions to cations, so they compare only between sites with like neighbours, and to about 0.03 electron. A positive imbalance makes Vzz more positive, but uneven p orbitals, which aren't counted, often outweigh it.", "The isomer shift is against a source in Pt, from the density at the nucleus by a straight line that is fitted to the measured shifts of 12 sites. It misses those by nearly a fifth of their range, so the shift isn't given as a value."]}, "run_times": {"this_property": ["r²SCAN single point with electric field gradients (8 atoms, 2,916 k-points): 70 s on 4 vCPUs (Intel Xeon).", "r²SCAN single point with electric field gradients on a coarser k-mesh as a check (8 atoms, 1,372 k-points): 62 s on 4 vCPUs (Intel Xeon).", "r²SCAN single point (8 atoms, 784 k-points): 40 s on 4 vCPUs (Intel Xeon).", "Together these used 11 vCPU-minutes."]}}